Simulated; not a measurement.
{"formula": "Hf2Ni3Al", "space_group": "P6_3/mmc", "property": "plasma frequency and Fermi velocity", "method": {"name": "r²SCAN", "program": "The DFT code and BoltzTraP2 26.3.1", "known_error": "In our tests on 28 metals, its plasma frequencies missed the measured ones by 13% in the median and were mostly too high, most of all in the magnets Fe and FeSn, at 1.7 and 2.6 times the measured."}, "notes": ["BoltzTraP2 interpolated the bands from 105 irreducible k-points. The sums over the Fermi surface are at 300 K, without spin–orbit coupling. The plasma frequency is Drude's, unscreened. All electrons are taken to have one mean free path λ, which isn't calculated. Correlations that make electrons heavier are left out."], "structure": {"cell": {"a": 5.005, "c": 7.843}, "sites": [["Hf", "4f", "1/3", "2/3", 0.0582], ["Ni", "6h", 0.8297, 0.6594, 0.25], ["Al", "2a", 0, 0, 0]], "relaxed_in": "r²SCAN", "starting_structure": "a calculated one from the Alexandria database"}, "values": {"plasma_frequency_eV": 3.21, "rms_fermi_velocity_1e5_m_per_s": 2.62, "resistivity_times_mean_free_path_1e-16_ohm_m2": 13.8, "lowest_plasma_frequency_eV": 3.12, "highest_plasma_frequency_eV": 3.39, "resistivity_times_mean_free_path_along_best_axis_1e-16_ohm_m2": 13.8, "resistivity_times_mean_free_path_along_worst_axis_1e-16_ohm_m2": 13.9}, "ground_state": {"method": "r²SCAN", "program": "dft", "energy_above_hull_meV_per_atom": 59, "magnetic_order": "none"}, "notes_on_the_results": {"notes": ["The plasma frequency is 3.12 eV in the ab plane and 3.39 along c, with a root mean square of 3.21. On their own k-mesh, these sums have 0.81 states per eV and atom at the Fermi level.", "The resistivity times λ is 13.8 × 10⁻¹⁶ Ω m² in the ab plane and 13.9 along c, with a harmonic mean of 13.8."]}, "run_times": {"this_property": ["r²SCAN single point with band energies (12 atoms, 320 k-points, bands at 48 k-points): 30 s on 4 vCPUs (Intel Xeon).", "r²SCAN single point with band energies, 2 runs (12 atoms, 320 k-points): 23 s (bands at 105 k-points) and 28 s (bands at 320 k-points) on 16 vCPUs (Intel Xeon).", "BoltzTraP2, band interpolation and Boltzmann transport, 2 runs (12 atoms, 9 bands): 3 s (48 irreducible k-points) and 4 s (105 irreducible k-points) on 4 vCPUs (AMD EPYC).", "Together these used 16 vCPU-minutes."]}}